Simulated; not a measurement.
{"formula": "MgNb2O6", "space_group": "Pbcn", "property": "point defect", "of": {"defect": "O vacancy", "site": ["O", "8d", 0.0793, 0.1154, 0.5904]}, "method": {"name": "HSE06 supercell at one k-point, with the atoms relaxed from where r²SCAN left them after a search in PBEsol, and corrected for its size, with r²SCAN's changes of energy in a larger supercell of 288 atoms", "program": "VASP 6.6.1, with our DFT code for the band gap and the permittivities, and pydefect 0.10.1 for the correction", "known_error": "Seven anion vacancies' levels were 0.5 eV from measured ones on average; those tests had no larger supercell and no relaxation in the hybrid."}, "notes": ["The remaining notes are on the crystal's structure and ground state.", "In a wide-gap oxide of Ti, V, Nb, Ta, Mo or W, the gap in r²SCAN is typically 0 to 15% below the measured edge of absorption, by our tests."], "caution": "Some of these results are doubtful; see the notes after them.", "values": {"host_band_gap_eV": 5.31, "stable_charges": [2, 1, 0, -1, -2], "further_charges_may_be_stable": true, "transition_levels": [{"charges": "+2/+1", "above_valence_band_eV": 3.66, "below_conduction_band_eV": 1.65}, {"charges": "+1/0", "above_valence_band_eV": 4.08, "below_conduction_band_eV": 1.23}, {"charges": "0/-1", "above_valence_band_eV": 4.13, "below_conduction_band_eV": 1.18}, {"charges": "-1/-2", "above_valence_band_eV": 4.64, "below_conduction_band_eV": 0.67}], "capture_of_a_carrier": {"charge_before": 1, "captures": "hole", "zero_phonon_line_eV": 3.66, "relaxation_energy_eV": 1.23, "mean_phonon_energy_meV": 78, "huang_rhys_factor": 15.8, "classical_barrier_to_nonradiative_capture_eV": 1.21, "emission_peak_if_radiative_eV": 2.43, "emission_width_at_300_K_eV": 0.76}}, "structure": {"cell": {"a": 14.218, "b": 5.716, "c": 5.028}, "sites": [["Mg", "4c", 0, 0.1655, 0.25], ["Nb", "8d", 0.1597, 0.3161, 0.748], ["O", "8d", 0.0793, 0.1154, 0.5904], ["O", "8d", 0.0958, 0.3948, 0.0714], ["O", "8d", 0.2444, 0.375, 0.4202]], "relaxed_in": "r²SCAN", "starting_structure": "a measured one from the Crystallography Open Database"}, "ground_state": {"method": "r²SCAN", "program": "our DFT code", "energy_above_hull_meV_per_atom": 0, "magnetic_order": "none"}, "notes_on_the_results": {"notes": ["Charges from +2 to −2 were calculated, in a supercell of 144 atoms whose images lie 11.4 Å apart. There, at one mean-value k-point, away from Γ, VASP relaxed 33 defect structures with PBEsol, and then, with r²SCAN, the best at each charge that the defect held. A relaxation stops, often at its first step in the second functional, once it is predicted to gain under 4 meV more in the first or 8 meV in the second, and that gain is counted. One that runs out of steps may have up to 50 meV left. The size correction (after Kumagai and Oba) uses a static permittivity of 14 to 32 by axis. Each of three sites of O had its own search through the charges. The numbers here are for the site O1, on which the defect costs least in r²SCAN, to within 0.1 eV, in mid-gap.", "VASP then relaxed the perfect cell and six of the defect's structures in HSE06, on the same lattice. The perfect cell's atoms moved by up to 0.03 Å, which gained 0.37 eV, and the defect's structures were given the same moves beforehand. The valence-band top is the perfect cell's highest level, moved by r²SCAN's step from its k-point to the true top. The gap of 5.31 eV is HSE06's by our DFT code on r²SCAN's structure, plus the 0.11 eV by which relaxing widened it at the cell's k-point.", "With r²SCAN, VASP also relaxed the states that are stable or nearly so in a larger supercell, of 288 atoms whose images lie 15.2 Å apart, and corrected them likewise. That changed their energies by +0.02 eV at +2, −0.03 eV at +1, −0.02 eV at 0, −0.05 eV at −1 and −0.05 eV at −2. HSE06 wasn't run in that cell, and its energies at those charges are given the same changes.", "As the Fermi level rises through the gap, the defect's charge goes from +2 to +1, then 0, then −1, then −2. (+2/+1) lies 3.66 eV above the valence-band top and 1.65 eV below the conduction-band bottom. (+1/0) lies 4.08 eV above the valence-band top and 1.23 eV below the conduction-band bottom. (0/−1) lies 4.13 eV above the valence-band top and 1.18 eV below the conduction-band bottom. (−1/−2) lies 4.64 eV above the valence-band top and 0.67 eV below the conduction-band bottom.", "Counting from the valence-band top, the study from r²SCAN's energies, in HSE06's gap of 5.20 eV on r²SCAN's structure, has (+2/+1) at 3.57 eV; (+1/0) unsettled at 4.13 eV. That study's energy at a charge of +1 isn't plain r²SCAN's, whose self-interaction tends to spread a carrier. The trapped electron's energy is taken from its orbital, as calculated in the same structure without that carrier.", "At a charge of +2, its nearest Nb (at first 1.79 Å away) moves about 0.55 Å outwards, and its 2 nearest Mg (at first 2.08 to 2.13 Å away) move about 0.2 Å outwards. At a charge of +1, with one unpaired electron and 84% of the atoms' spin on one Nb, its nearest Nb (at first 1.79 Å away) moves about 0.4 Å outwards, and its 2 nearest Mg (at first 2.08 to 2.13 Å away) move about 0.2 Å outwards. At a charge of 0, with two unpaired electrons and 65% of the atoms' spin on one Nb, its nearest Nb (at first 1.79 Å away) moves about 0.4 Å outwards, and its 2 nearest Mg (at first 2.08 to 2.13 Å away) move about 0.2 Å outwards. At a charge of −1, with one unpaired electron and 69% of the atoms' spin on one Nb, its nearest Nb (at first 1.79 Å away) moves about 0.5 Å outwards, and its 2 nearest Mg (at first 2.08 to 2.13 Å away) move about 0.2 Å outwards. At a charge of −2, its nearest Nb (at first 1.79 Å away) moves about 0.55 Å outwards, and its 2 nearest Mg (at first 2.08 to 2.13 Å away) move about 0.2 Å outwards.", "The defect's own relaxation in HSE06 gained 0.02 eV at +2, 0.10 eV at +1, 0.03 eV at 0, 0.05 eV at −1 and 0.05 eV at −2. With self-interaction taken out, the study in r²SCAN traps an electron 1.63 eV from the conduction-band bottom, at a charge of +1. Methods can differ by half an eV or more on such a carrier, even on one structure.", "At a charge of +1 the defect can capture a hole from the valence-band top, which frees 3.66 eV. The atoms then move, by 2.5 amu^½ Å in mass-weighted distance, and give 1.23 eV to phonons, so the emission peaks at 2.43 eV. Of that relaxation, 0.32 eV is the correction for the cell's size, mostly for the ions' polarisation beyond it. The motion and its forces are only those within the cell. By the forces that set off that motion, the phonons' mean energy is 78 meV, and so the Huang–Rhys factor is 16. That makes the band 0.73 eV wide at half its height in the cold, and 0.76 eV at 300 K. The two states' parabolas cross 1.2 eV up, which is the classical barrier to capture without light. Any error in HSE06's gap passes into these energies. Stiff modes rule the phonons' mean energy, so the Huang–Rhys factor is a lower bound. In our one test, HSE06 put the emission of C in GaN 0.6 eV too low.", "The levels on the other sites are only for information, and are from r²SCAN's energies in the first supercell, counted from HSE06's valence-band top. On O2 it costs 0.29 eV more in mid-gap, and has (+2/+1) at 3.31 eV; (+1/0) at 3.73 eV; (0/−1) at 4.47 eV. On O3 it costs 0.47 eV more in mid-gap, and has (+2/+1) at 3.36 eV; (+1/0) at 3.80 eV; (0/−1) at 4.40 eV; (−1/−2) at 4.78 eV. Another site is within 0.1 eV of the cheapest somewhere in the gap, and its deepest level may differ from the reported site's by over 0.25 eV, so the real crystal may have both sites' levels.", "Each charge's spin was chosen at a k-point that splits degenerate levels, and in PBEsol unless another came close there, so a higher one may be the true one. An element's sites are numbered in the order in which the structure lists them.", "The charge 0 is stable by only 0.02 eV, which is within this method's error, so it may not be stable at all. In such a compound of Nb, HSE06's gap may be too wide as well as too narrow, and the levels' depths err with it."]}, "run_times": {"this_property": ["Our DFT code, r²SCAN single point (36 atoms, 24 k-points): 10 s on 4 vCPUs (AMD EPYC 9R45).", "Our DFT code, HSE06 single point with band energies (36 atoms, 18 k-points, bands at 6 k-points): 3.7 min on 16 vCPUs (AMD EPYC).", "Our DFT code, r²SCAN single point with band energies (36 atoms, 50 k-points, bands at 4 k-points): 7 s on 16 vCPUs (AMD EPYC).", "Our DFT code, r²SCAN DFPT Γ-point phonons, permittivity and Born charges with their ground state (36 atoms, 24 k-points, further k-points of its own for the field's response): 1.8 min on 16 vCPUs (Intel Xeon).", "pydefect, finite-size charge corrections, 53 runs: 2 to 7 s each on 4 vCPUs, summing to 2.2 min.", "Its runs, timed or not, include those on the perfect crystal, and the semilocal search for the defect's structures."]}}